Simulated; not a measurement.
{"formula": "Y3CTe", "space_group": "Cmcm", "property": "relaxed structure and formation energy", "method": {"name": "r²SCAN", "program": "dft", "known_error": "On compounds other than oxides and halides in our tests, it missed measured formation enthalpies by 0.06 eV per atom and volumes by 1.6% on average. Its competing phases and elements may have used any of our builds. Put on one zero, their energies agreed within 0.13 meV per atom in nine of ten, but about one magnetic run in fifty ended in another state."}, "notes": ["A learned potential took the relaxation's first steps, and DFT finished it. No distortion of lower symmetry was looked for, except any that an order of spins or orbitals brings, so the crystal may be unstable against one.", "In our tests the cohesive energies of 22 transition metals missed by 0.4 eV per atom on average, and a compound carries its elements' errors in proportion.", "The states at the Fermi level are averaged over about 0.1 eV.", "A label such as Y1 counts that element's sites, in the structure's order.", "The formation energy is relative to hcp Y (ferromagnetic in r²SCAN, unlike the real metal; the moments lower that metal by about 40 meV per Y atom), graphite and trigonal Te.", "Our list of phases has no other structure of this formula, so none was compared."], "structure": {"cell": {"a": 3.848, "b": 12.636, "c": 9.647}, "sites": [["Y", "4c", 0, 0.052, 0.25], ["Y", "8f", 0, 0.3775, 0.0471], ["C", "4a", 0, 0, 0], ["Te", "4c", 0, 0.7469, 0.25]], "relaxed_in": "r²SCAN", "before_relaxation": {"source": "a guess, made by putting other elements into another crystal's structure, and relaxing or resizing it with learned potentials", "space_group": "Cmcm", "cell": {"a": 3.862, "b": 12.667, "c": 9.621}, "sites": [["Y", "4c", 0, 0.0492, 0.25], ["Y", "8f", 0, 0.378, 0.0483], ["C", "4a", 0, 0, 0], ["Te", "4c", 0, 0.7467, 0.25]]}}, "values": {"formation_energy_eV_per_atom": -0.907, "energy_above_hull_meV_per_atom": 0, "cohesive_energy_eV_per_atom": 5.36, "band_gap_eV": 0.0, "states_at_fermi_level_per_eV_per_atom": 0.46, "unenhanced_sommerfeld_coefficient_mJ_per_K2_per_mol_of_atoms": 1.08, "density_g_per_cm3": 5.75, "volume_Å3_per_atom": 23.46, "magnetic_order": "antiferromagnetic", "kind_of_order_is_decided_in_this_method": true, "net_moment_μB_per_formula_unit": 0.0, "dimensions_of_bonding": 3, "is_polar": false, "nearest_neighbours_Å": {"Y–C": 2.5, "Y–Te": 3.13}, "neighbours": {"Y1": "2 C at 2.50 Å (150° apart), 3 Te (2 at 3.13 and 1 at 3.86 Å) and 10 Y (4 at 3.52, 4 at 3.56 and 2 at 3.85 Å)", "Y2": "2 C at 2.51 Å (100° apart), 3 Te (2 at 3.20 and 1 at 3.27 Å) and 5 Y (1 at 3.23, 2 at 3.52 and 2 at 3.56 Å)", "C": "6 Y (2 at 2.50 and 4 at 2.51 Å)", "Te": "9 Y (8 at 3.13 to 3.27 and 1 at 3.86 Å)"}, "lowest_mixture_of_other_formulas": [{"formula": "Y6C3Te2", "space_group": "C2/m", "share_of_atoms": 0.688, "formation_energy_eV_per_atom": -0.917, "structure_is_from": "Alexandria"}, {"formula": "Y8Te3", "space_group": "C2/m", "share_of_atoms": 0.275, "formation_energy_eV_per_atom": -0.863, "structure_is_from": "the Materials Project"}, {"formula": "Y2C", "space_group": "R-3m", "share_of_atoms": 0.037, "formation_energy_eV_per_atom": -0.418, "structure_is_from": "the Materials Project"}], "energy_above_that_mixture_meV_per_atom": -23}, "notes_on_the_results": {"notes": ["The hull is built from a list of measured and predicted phases of these elements, in the same method. Most of those were relaxed by a learned potential and then loosely by DFT, which in a few left the potential's cell as it was. Unlike the crystal, the competing phases and elements weren't searched for opposed orders of spins that no one atom holds, which could lower some of them.", "The relaxed crystal is itself among the listed phases, one built by analogy with a form of Zr₃CTe.", "Each spin is spread over several atoms or lies between them. The spin density's absolute value adds up to 0.76 μB per formula unit, and the moments within atomic spheres, without their signs, to 0.18. The state that counts as parallel spins has a net moment of 0.55 μB per formula unit. DFT often gives a metal weak moments that the real one lacks, so this one's may not be real.", "Its bands and formation energy have no values with spin–orbit coupling, since the run with it ended with other moments than the run without, which may or may not be the coupling's doing. Those runs have no gap, with the coupling or without it."]}, "run_times": {"relaxation_and_ground_state": ["The learned potential PET-MAD, first guess at the structure, which DFT may not use (10 atoms): 14 s on 4 vCPUs (Intel Xeon).", "r²SCAN single point, 28 runs: from 13 s (10 atoms, 144 k-points, light settings) to 6.2 min (20 atoms, 48 k-points, spin-polarised, light settings) on 4 vCPUs, summing to 47 min.", "r²SCAN single point, 4 runs (spin-polarised): from 20 s (20 atoms, 72 k-points, light settings) to 22 s (10 atoms, 144 k-points, light settings) on 16 vCPUs, summing to 84 s.", "r²SCAN relaxation, 3 runs: from 12 s (10 atoms, 160 k-points, 6 steps) to 1.9 min (20 atoms, 216 k-points, spin-polarised, 5 steps) on 16 vCPUs, summing to 2.5 min.", "r²SCAN single point with band energies (20 atoms, 216 k-points, bands at 117 k-points, spin-polarised): 88 s on 16 vCPUs (Intel Xeon).", "r²SCAN single point with density of states (20 atoms, 48 k-points, 384-point k-mesh for the density of states, spin-polarised): 2.6 min on 4 vCPUs (Intel Xeon).", "r²SCAN+SOC single point with density of states (20 atoms, 48 k-points, 384-point k-mesh for the density of states): 13 min on 16 vCPUs (Intel Xeon).", "Together these used 8.1 vCPU-hours."]}}